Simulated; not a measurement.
{"formula": "PrEuCuS3", "space_group": "Pnma", "property": "band gap", "method": {"name": "HSE06, without phonons or spin–orbit coupling", "program": "our DFT code", "known_error": "In our tests on three rock-salt chalcogenides of divalent europium, HSE06's gap was 1 to 1.5 eV narrower than the measured one, and we have no test on its other compounds."}, "notes": ["With divalent europium this gap depends on the code: VASP's is usually about 0.3 eV narrower than our DFT code's.", "Real 4f levels can lie within the gap, and absorb light below it.", "HSE06 with spin–orbit coupling isn't set up here for magnets.", "Coordinates of k are in the reciprocal axes of the conventional cell.", "The remaining notes are on the crystal's structure and ground state.", "Pr is calculated as trivalent, with its 4f electrons held in the core, so their moment and levels are left out. Its PAW file is pslibrary's, regenerated with an added f projector that was set by agreement with VASP.", "r²SCAN can make the volume of a compound of divalent Eu 5% too small.", "r²SCAN puts europium's filled 4f states too high, so the real gap may be much wider than r²SCAN's.", "r²SCAN can choose the wrong magnetic order, or give one to a crystal that really has none."], "caution": "The crystal's structure or ground state is in some doubt; see the notes after the results.", "structure": {"cell": {"a": 11.123, "b": 4.047, "c": 11.473}, "sites": [["Pr", "4c", 0.0136, 0.25, 0.1825], ["Eu", "4c", 0.1819, 0.25, 0.5066], ["Cu", "4c", 0.257, 0.25, 0.7848], ["S", "4c", 0.1191, 0.25, 0.9418], ["S", "4c", 0.2789, 0.25, 0.1929], ["S", "4c", 0.4487, 0.25, 0.8627]], "relaxed_in": "r²SCAN", "starting_structure": "a calculated one from the Materials Project"}, "values": {"band_gap_eV": 1.17, "gap_type": "indirect, but nearly direct", "valence_top_at": "zone-boundary point k = (0.5, 0, 0)", "conduction_bottom_at": "Γ", "least_direct_gap_eV": 1.18, "least_direct_gap_at": "Γ", "band_gap_with_spin_orbit_eV": null}, "ground_state": {"method": "r²SCAN", "program": "our DFT code", "energy_above_hull_meV_per_atom": 0, "band_gap_eV": 0.11, "magnetic_order_without_the_4f_moments_of_Pr": "antiferromagnetic", "kind_of_order_is_decided_in_this_method": false}, "notes_on_the_results": {"notes": ["At their nearest, the two edges' k-points lie 0.28 Å⁻¹ apart.", "The remaining notes are on the crystal's structure and ground state.", "The magnetic order is undecided, since the lowest states are too close to rank with confidence."]}, "run_times": {"this_property": ["Our DFT code, HSE06 single point with band energies (24 atoms, 12 k-points, bands at 6 k-points, spin-polarised): 18 min on 16 vCPUs (AMD EPYC)."]}}